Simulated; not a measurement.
{"formula": "TiCu5Ga2", "space_group": "P4/mmm", "property": "relaxed structure and formation energy", "method": {"name": "r²SCAN", "program": "dft", "known_error": "On alloys and other crystals with few anions or none in our tests, it missed measured formation enthalpies by 0.05 eV per atom and volumes by 1.5% on average. Its competing phases and elements may have used any of our builds. Put on one zero, their energies agreed within 0.13 meV per atom in nine of ten, but about one magnetic run in fifty ended in another state."}, "notes": ["DFT took every step of the relaxation. No distortion of lower symmetry was looked for, except any that an order of spins or orbitals brings, so the crystal may be unstable against one.", "The hull is built from a list of measured and predicted phases of these elements, in the same method. Most of those were relaxed by a learned potential and then loosely by DFT, which in a few left the potential's cell as it was.", "In our tests the cohesive energies of 22 transition metals missed by 0.4 eV per atom on average, and a compound carries its elements' errors in proportion.", "The states at the Fermi level are averaged over about 0.1 eV.", "A label such as Cu1 counts that element's sites, in the structure's order.", "The formation energy is relative to ω-Ti (lower in r²SCAN than its usual form), fcc Cu and α-Ga.", "Our list of phases has no other structure of this formula, so none was compared."], "caution": "Some of these results are doubtful; see the notes after them.", "values": {"formation_energy_eV_per_atom": -0.146, "energy_above_hull_meV_per_atom": 54, "cohesive_energy_eV_per_atom": 3.88, "band_gap_eV": 0.0, "states_at_fermi_level_per_eV_per_atom": 0.38, "unenhanced_sommerfeld_coefficient_mJ_per_K2_per_mol_of_atoms": 0.91, "density_g_per_cm3": 8.19, "volume_Å3_per_atom": 12.8, "magnetic_order": "none", "list_of_orders": [{"order": "parallel spins (0.3 μB on Ti)", "energy_meV_per_magnetic_atom": -7.8}, {"order": "no moments", "energy_meV_per_magnetic_atom": 0}], "dimensions_of_bonding": 3, "is_polar": false, "nearest_neighbours_Å": {"Cu–Cu": 2.53, "Cu–Ga": 2.53, "Ti–Cu": 2.58}, "neighbours": {"Ti": "8 Cu at 2.58 Å and 6 Ga (2 at 2.90 and 4 at 2.97 Å)", "Cu1": "8 Cu at 2.53 Å and 6 Ga (2 at 2.90 and 4 at 2.97 Å)", "Cu2": "8 Cu at 2.53 to 2.99 Å, 4 Ga (2 at 2.53 and 2 at 2.58 Å) and 2 Ti at 2.58 Å", "Ga1": "12 Cu (8 at 2.53 and 4 at 2.97 Å) and 2 Ti at 2.90 Å", "Ga2": "10 Cu (8 at 2.58 and 2 at 2.90 Å) and 4 Ti at 2.97 Å"}, "lowest_mixture_of_other_formulas": [{"formula": "TiCuGa2", "space_group": "P4/mmm", "share_of_atoms": 0.5, "formation_energy_eV_per_atom": -0.4, "structure_is_from": "OQMD"}, {"formula": "Cu", "share_of_atoms": 0.5}], "energy_above_that_mixture_meV_per_atom": 54}, "structure": {"cell": {"a": 4.202, "c": 5.798}, "sites": [["Ti", "1a", 0, 0, 0], ["Cu", "1d", 0.5, 0.5, 0.5], ["Cu", "4i", 0, 0.5, 0.258], ["Ga", "1b", 0, 0, 0.5], ["Ga", "1c", 0.5, 0.5, 0]], "relaxed_in": "r²SCAN", "before_relaxation": {"source": "a calculated one from the Open Quantum Materials Database", "space_group": "P4/mmm", "cell": {"a": 4.201, "c": 5.913}, "sites": [["Ti", "1a", 0, 0, 0], ["Cu", "1d", 0.5, 0.5, 0.5], ["Cu", "4i", 0, 0.5, 0.2577], ["Ga", "1b", 0, 0, 0.5], ["Ga", "1c", 0.5, 0.5, 0]]}}, "notes_on_the_results": {"notes": ["This is the lowest state found from nine collinear starts. The list's distances and energies, per Ti, are from rougher runs with fewer k-points, on the structure relaxed from parallel spins. With the two compared states relaxed and with the full k-points, the lowest of them loses its moments."]}, "run_times": {"relaxation_and_ground_state": ["The learned potential PET-MAD, first guess at the structure, which DFT may not use (8 atoms): 9 s on 4 vCPUs (AMD EPYC).", "r²SCAN single point, 26 runs: from 4 s (8 atoms, 300 k-points, light settings) to 44 s (8 atoms, 864 k-points, spin-polarised) on 4 vCPUs, summing to 6.2 min.", "r²SCAN single point, 3 runs (spin-polarised, light settings): from 16 s (16 atoms, 192 k-points) to 53 s (32 atoms, 96 k-points) on 16 vCPUs, summing to 93 s.", "r²SCAN relaxation, 2 runs (8 atoms): 18 s (150 k-points, spin-polarised, 4 steps) and 25 s (384 k-points, 8 steps) on 4 vCPUs (Intel Xeon).", "r²SCAN relaxation, 3 runs (8 atoms, 5 steps): from 7 s (392 k-points, spin-polarised) to 15 s (864 k-points) on 16 vCPUs, summing to 34 s.", "r²SCAN single point (16 atoms, 147 k-points, spin-polarised, light settings): 77 s on 4 vCPUs (Intel Xeon).", "r²SCAN single point with band energies (8 atoms, 490 k-points, bands at 207 k-points): 8 s on 4 vCPUs (AMD EPYC).", "Together these used 68 vCPU-minutes."]}}